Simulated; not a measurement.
{"formula": "LaRuSi3", "space_group": "I4mm", "property": "electron–phonon coupling and superconductivity", "method": {"name": "Harmonic phonons and their coupling to the electrons by linear response in r²SCAN, without spin–orbit coupling, and then the isotropic Eliashberg equations, with an assumed μ* of 0.13, the conventional value (arXiv:cond-mat/9604124), which we take at the phonons' root mean square energy", "program": "dft", "known_error": "In our tests on 39 superconductors it gave 0.3 to 5.5 times the measured transition temperature, and typically 1.3 times, on 20 its λ was typically 1.5 times the value inferred from experiment, and a few metals that hardly superconduct, or don't, got transitions of up to 12 K."}, "notes": ["The mesh of phonons stands for a supercell 12 Å wide. The electrons' smearing of 0.4 eV, with which the phonons were calculated, can hide a weak charge-density wave. For the sums over the Fermi surface, the phonons and their coupling were interpolated onto a much denser mesh.", "Our own script gets the gap at 0 K, which is Δ and not 2Δ, from the isotropic transition by Mitrović's fit, the coherence length from that gap, and the penetration depth from λ and the plasma energy, as means over directions for a crystal without defects."], "caution": "Some of these results are doubtful; see the notes after them.", "values": {"electron_phonon_coupling_lambda": 0.47, "lambda_by_the_element_that_moves": {"La": 0.1, "Ru": 0.11, "Si": 0.26}, "three_lowest_branches_share_of_lambda_percent": 21, "most_strongly_coupled_share_of_the_zone_that_gives_half_of_lambda_percent": 42, "superconducting_temperature_K": 1.1, "superconducting_temperature_at_other_mu_star_K": {"0.10": 2.1, "0.16": 0.51}, "superconducting_temperature_anisotropic_K": 1.3, "superconducting_temperature_by_mcmillans_formula_K": 1.3, "superconducting_temperature_by_allen_and_dynes_formula_K": 1.3, "superconducting_gap_meV": 0.17, "gap_spread_percent": 45, "london_penetration_depth_nm": 56, "coherence_length_nm": 480, "sommerfeld_coefficient_with_phonon_enhancement_mJ_per_K2_per_mol_of_formula_units": 6.7, "states_of_both_spins_at_fermi_level_per_eV_per_atom": 0.39, "plasma_energy_eV": 4.3, "root_mean_square_fermi_speed_1e6_m_per_s": 0.57, "coupling_weighted_logarithmic_mean_phonon_energy_meV": 21, "coupling_weighted_root_mean_square_phonon_energy_meV": 25, "lambda_times_mean_square_phonon_energy_meV2": 300, "phonon_energy_below_which_half_of_lambda_lies_meV": 20, "highest_phonon_energy_meV": 49}, "measured": ["The measured Sommerfeld coefficient is 6.5 mJ/K² per mole of formula units, at a low temperature, by relaxation calorimetry, on a polycrystal (Smidman et al., arXiv:1502.01231, 2015).", "A measured coefficient includes the enhancement of the electrons' mass by phonons and by spin fluctuations.", "Measured: Sommerfeld coefficient 1.3 mJ/(K² mol of atoms) (at a low temperature, by relaxation calorimetry, on a polycrystal)."], "structure": {"cell": {"a": 4.262, "c": 9.977}, "sites": [["La", "2a", 0, 0, 0], ["Ru", "2a", 0, 0, 0.3431], ["Si", "2a", 0, 0, 0.5803], ["Si", "4b", 0, 0.5, 0.2382]], "relaxed_in": "r²SCAN", "starting_structure": "a calculated one from the Materials Project"}, "ground_state": {"method": "r²SCAN", "program": "dft", "energy_above_hull_meV_per_atom": 4, "magnetic_order": "none"}, "notes_on_the_results": {"notes": ["The density of states is averaged over much less than 0.1 eV, and a mean over that range differs from it.", "The anisotropic transition temperature is from equations that let the gap vary over the Fermi surface, and follow the density of states away from the Fermi level. At a quarter of that temperature, the middle 90% of the states at the Fermi level have gaps of 0.15 to 0.23 meV, a spread of 45% of their mean.", "With an eighth of the points on the mesh for the Fermi surface, λ comes out within 1%, and the transition within 0.1 K. The full mesh's density of states is within 3% of the converged one. The phonons' own mesh wasn't refined. At q = (0.5, 0, 0.5) in the reciprocal axes of the cell that is given, where a distortion would double the primitive cell, the phonons are merely interpolated, so an instability there could be missed."]}, "run_times": {"this_property": ["r²SCAN single point, 2 runs (5 atoms): 5 s (128 k-points) and 10 s (972 k-points) on 4 vCPUs (AMD EPYC).", "r²SCAN relaxation (5 atoms, 400 k-points, 3 steps): 9 s on 4 vCPUs (AMD EPYC).", "r²SCAN DFPT electron–phonon coupling with its ground state, Boltzmann resistivity and Eliashberg equations (5 atoms, 432 k-points, 16-point q-mesh, 8,192-point fine k- and q-mesh): 31 min on 16 vCPUs (AMD EPYC).", "Together these used 8.2 vCPU-hours."]}}